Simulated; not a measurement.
{"formula": "CsTl2NpI8", "space_group": "P-1", "property": "Bader charges", "method": {"name": "r²SCAN+U (U = 1 eV on Np), with Bader's analysis of the density", "program": "our DFT code", "known_error": "In our tests on over 100 crystals, our DFT code's and VASP's mean charges of an element differed by 0.01 e in the median, and by about 0.3 e at most, in perchlorates, where our DFT code's match a calculation with all the electrons."}, "notes": ["Sites are numbered by element in the order of the structure's list, and are given only where an element's atoms differ by 0.05 e or more.", "A Bader charge is not an oxidation state: in a salt it's usually smaller, and in an alloy it also counts how the atoms share the space.", "Our own script averages the atoms' charges, and gives any maximum of the density on a bond between two like atoms of a non-metal or metalloid to those atoms.", "Electrons between the atoms, as in an electride, count as an atom's unless the density has a maximum there.", "The values leave out spin–orbit coupling.", "The remaining notes are on the crystal's structure and ground state.", "The ground state's moments on neptunium are the spins alone, without the orbital moments that spin–orbit coupling brings. The real moments on neptunium, and their order, may be quite different, or they may vanish.", "r²SCAN+U can choose the wrong magnetic order, or give one to a crystal that really has none."], "caution": "The crystal's structure or ground state is in some doubt; see the notes after the results.", "structure": {"cell": {"a": 6.707, "b": 8.263, "c": 10.244, "alpha": 88.48, "beta": 71.88, "gamma": 86.08}, "sites": [["Cs", "1a", 0, 0, 0], ["Tl", "2i", 0.3881, 0.5414, 0.311], ["Np", "1f", 0.5, 0, 0.5], ["I", "2i", 0.1755, 0.2707, 0.6144], ["I", "2i", 0.1996, 0.7542, 0.643], ["I", "2i", 0.2448, 0.4982, 0.0061], ["I", "2i", 0.3881, 0.9748, 0.2374]], "relaxed_in": "r²SCAN+U (U = 1 eV on Np)", "starting_structure": "a calculated one from the Alexandria database"}, "values": {"mean_charges_e": {"Cs": 0.86, "Tl": 0.65, "Np": 1.94, "I": -0.51}, "charges_of_unlike_sites_e": {"I1": -0.56, "I2": -0.55, "I3": -0.34, "I4": -0.59}, "mean_basin_volumes_Å3": {"Cs": 43.5, "Tl": 33.8, "Np": 21.2, "I": 50.6}}, "ground_state": {"method": "r²SCAN+U", "program": "our DFT code", "energy_above_hull_meV_per_atom": 28, "magnetic_order": "ferromagnetic", "kind_of_order_is_decided_in_this_method": false}, "notes_on_the_results": {"notes": ["The remaining notes are on the crystal's structure and ground state.", "The magnetic order is undecided, since the states that were compared may fill their orbitals differently.", "The crystal comes out as a metal with its U, which suits insulators: a U favours moments, and an order of charges or orbitals that would open a gap can be missed."]}, "run_times": {"this_property": ["Our DFT code, r²SCAN+U single point with Bader charges (12 atoms, 196 k-points, spin-polarised): 6.7 min on 16 vCPUs (Intel Xeon)."]}}